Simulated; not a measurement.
{"formula": "Er2Mo3Si4", "space_group": "P2_1/c", "property": "optical response and colour of a metal", "method": {"name": "r²SCAN", "program": "our DFT code", "known_error": "In our tests on 21 metals, its reflectance near 633 nm missed the measured one by 4 percentage points in the median, but by 19 to 28 in copper, TiN and AuAl₂, and in an earlier test by 38 in VN."}, "notes": ["The spectrum is that of independent particles, without local fields or spin–orbit coupling. The free electrons' damping isn't calculated, but taken as 0.1 eV. The transitions between bands are smeared by 0.1 eV, and their lifetimes, which would smooth peaks and dips, are left out.", "A reflectance is a flat surface's at normal incidence, and the colour is that of its mirror reflection in daylight. They and ε are means over polarisations. The film is free-standing and has that mean ε, and the sunlight is AM1.5G. The sphere is far smaller than the wavelength, and a value for a range is a mean over photon energy.", "The 4f electrons of Er are held in the core, so every transition from or to them is missing.", "The lowest plasmon is taken as the first energy at which ε₁ rises through zero with an ε₂ under 2, or under 5 if that zero is sharp. The strongest peak of energy loss can lie far higher. Over 8 eV ε₁ often grazes zero, so the plasmon can be many eV wide, and another zero could have counted. Its energy hasn't been tested against measurement.", "The remaining notes are on the crystal's structure and ground state.", "A real form can lie above another if it is made at high pressure or temperature. DFT can also misrank two forms, as r²SCAN puts rutile above anatase, and hcp Co above bcc.", "Er is calculated as trivalent, with its 4f electrons held in the core, so their moment and levels are left out. Its PAW file is pslibrary's, regenerated with an added f projector that was set by agreement with VASP."], "caution": "The crystal's structure or ground state is in some doubt; see the notes after the results.", "values": {"unscreened_plasma_energy_of_free_electrons_eV": 1.56, "least_unscreened_plasma_energy_over_polarisations_eV": 1.44, "polarisation_of_plasmon_and_onset": "in the direction in which the crystal conducts best", "lowest_plasmon_eV": 19.11, "interband_onset_eV": null, "reflectance_percent": {"450 nm": 47, "550 nm": 48, "633 nm": 49, "650 nm": 49}, "permittivity_at_633_nm": {"ε1": 6.9, "ε2": 19}, "interband_ε2": {"0.5 eV": 69, "0.75 eV": 36, "1 eV": 31, "1.25 eV": 28, "1.5 eV": 22, "2 eV": 19, "3 eV": 16, "5 eV": 10}, "colour_CIELAB": {"L*": 75, "a*": 0, "b*": 1, "C*": 1}, "sunlight_absorbed_by_an_opaque_piece_percent": 48, "daylight_through_a_10_nm_film_percent": 24, "width_of_hyperbolic_range_eV": 0.0, "absorption_of_a_small_sphere_in_water_um2_per_um3": {"400 to 700 nm": 12, "700 to 1350 nm": 4.9}, "mean_interband_ε2_from_800_to_2500_nm": 34}, "structure": {"cell": {"a": 6.812, "b": 6.874, "c": 6.691, "beta": 108.86}, "sites": [["Er", "4e", 0.3086, 0.1703, 0.4377], ["Mo", "2a", 0, 0, 0], ["Mo", "4e", 0.2511, 0.6631, 0.2515], ["Si", "4e", 0.0043, 0.6311, 0.8722], ["Si", "4e", 0.4109, 0.544, 0.6327]], "relaxed_in": "r²SCAN", "starting_structure": "a calculated one from the Materials Project"}, "ground_state": {"method": "r²SCAN", "program": "our DFT code", "energy_above_hull_meV_per_atom": 6, "magnetic_order_without_4f_moments": "none"}, "notes_on_the_results": {"notes": ["The free electrons' plasma energy is 1.56 eV (1.7 along b, 1.6 at 40° from c and 1.4 at 21° from a). The plasmon is given for light polarised in the direction in which the crystal conducts best. With the transitions between bands, the lowest plasmon lies at 19.11 eV, where that polarisation's ε₁ rises through zero and ε₂, with the free electrons' part, is 0.27.", "For light polarised in the direction in which the crystal conducts best, the ε₂ of the transitions between bands is already over 1 at 0.3 eV, the lowest energy that is looked at, so no onset is given. A clear window, in which it stays under 1 just above the plasmon, is looked for only where the plasmon lies under 5 eV.", "At 633 nm, depending on the polarisation, the reflectance runs from 46 to 51%, a contrast of 5 points.", "The absorption of a small sphere of it in water has no strong, clear peak between 0.5 and 5 eV, but rises to 46 μm² per μm³ by 5 eV. The sphere's plasmon needs ε₁ near −3.5 and a small ε₂.", "From 6.60 eV to 7.14 eV, ε₁ is negative for one polarisation and positive for another, and that is the widest of several such stretches. But to count as hyperbolic it has to be larger in size than ε₂ in both, and no such range is 0.05 eV wide. Within that stretch it comes nearest at 6.82 eV, where ε is −0.70 + 10i nearly perpendicular to the bc plane and 0.64 + 9.4i at 6° from c.", "The remaining notes are on the crystal's structure and ground state.", "The crystal lies 6 meV per atom above another structure of this formula, one built by analogy with a form of Lu₂Mo₃Si₄, in space group Pnma."]}, "run_times": {"this_property": ["Our DFT code, r²SCAN single point with independent-particle optics (18 atoms, 192 k-points, 139 empty bands): 62 min on 16 vCPUs (AMD EPYC)."]}}